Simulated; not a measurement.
{"material": "amorphous Zr₆₇Ti₂₁Hf₁₂ oxide", "nominal_atomic_percent": {"Hf": 4.0, "O": 66.67, "Ti": 7.0, "Zr": 22.33}, "how_its_cells_were_made": "The learned potential PET-MAD-S 1.6 cooled 6 melts of about 100 atoms (starting temperature 3400 to 3900 K) at 75 to 240 K/ps, with its pressure corrected to DFT's, to 45% of their starting temperature, and then to 300 K in a few ps. VASP, in r²SCAN+rVV10 without spin, then relaxed each glass's atoms and volume at 0 K. Springs kept the hot anions from pairing. So fast a quench leaves more disorder than a real glass has, and the composition may really crystallise or unmix.", "cells": 6, "density": {"method": "The volume that VASP's r²SCAN+rVV10 gave after the learned potential's quench.", "known_error": "It was 4% from the measured density (root mean square) in 45 oxide glasses and dense films.", "g_per_cm3": 5.66}, "thermal_conductivity": {"method": "Calculated by the harmonic theory of Allen and Feldman, in r²SCAN+rVV10 without spin, by our plane-wave PAW DFT code. That relaxed each cell's atoms again at its volume, to 0.003 eV/Å, and found its force constants by perturbation theory, at 500 eV and Γ. They were interpolated to 4×4×4 wavevectors, with the long-ranged forces of the Born charges. A mode's diffusivity sums its couplings to the others by the heat flux, and we gave that sum's delta function a Gaussian's standard deviation of 1.1 to 1.2 meV, which is four spacings of the lower half of the modes. The modes have Bose–Einstein statistics, and the structure is frozen at every temperature. Anharmonicity, the long free paths of sound waves, any electrons' heat and a film's interfaces are left out.", "known_error": "It usually reads low, and it failed its check on films. For about 55 bulk oxide glasses at room temperature, it gave a median 0.8 of the measured value, and 0.65 to 1.1 for eight in ten. About a quarter of those were measured as diffusivities, which we multiplied by our own heat capacities. For 19 oxide and nitride films the median was 0.8 too, but that range was 0.5 to 1.6, and it predicted the changes between one laboratory's films no better than assuming none. In–Zn and In–Ga–Zn oxides read 0.45 to 0.75, and no oxide of Hf or Zr could be checked. Other temperatures are nearly unchecked, and the cold values can be much lower still, as Si₃N₄'s was at 100 K.", "numerical_tests": "In tests on three to fourteen oxide cells each, other k-points, a higher cutoff or HSE06 moved the value at 300 K by under 2%. Twice the atoms moved Al₂O₃'s by 2%, and SiO₂'s by −1 ± 8%. VASP's force constants, with our own sum, agreed within 3% in two cells.", "cautions": ["Some of these results are doubtful; see the notes after them."], "at_300_k_w_per_m_k": 1.02, "its_standard_error_over_the_cells": 0.01, "by_cell_at_300_k_w_per_m_k": {"1": 1.0, "2": 1.0, "3": 1.02, "4": 1.01, "5": 1.06, "6": 1.05}, "thermal_diffusivity_at_300_k_mm2_per_s": 0.402, "by_temperature_w_per_m_k": {"100 K": 0.472, "150 K": 0.684, "200 K": 0.838, "250 K": 0.948, "300 K": 1.02, "400 K": 1.12, "500 K": 1.17, "600 K": 1.21}, "notes_on_the_results": {"cautions": ["In cell 4, some interpolated modes away from Γ are imaginary, and are left out."]}}, "minimum_thermal_conductivity": {"method": "Cahill and Pohl's formula, for comparison, with the speeds of sound from Voigt's averages of VASP's r²SCAN+rVV10 elastic constants. For those a learned potential proposed how the ions follow a strain.", "known_error": "For about 75 oxides and nitrides, the value at 300 K was a median 1.0 times the measured one, and 0.7 to 1.6 for eight in ten. Such cells' Young's moduli average about a fifth under the measured ones, so the speeds are probably a tenth low.", "longitudinal_and_transverse_speeds_km_per_s": [5.94, 3.05], "at_300_k_w_per_m_k": 1.1, "at_high_temperature_w_per_m_k": 1.3}, "thermodynamics": {"method": "Our harmonic sums over the same r²SCAN+rVV10 modes of our DFT code, at constant volume.", "known_error": "They weren't checked against measurements. They leave out anharmonicity, expansion, the glass transition and the configurational entropy.", "heat_capacity_j_per_g_k": {"100 K": 0.171, "150 K": 0.271, "200 K": 0.35, "250 K": 0.408, "300 K": 0.451, "400 K": 0.504, "500 K": 0.535, "600 K": 0.553}, "vibrational_entropy_at_300_k_j_per_k_and_mole_of_atoms": 18.5, "zero_point_energy_mev_per_atom": 69.7}, "vibrations": {"method": "Our sums over the same harmonic r²SCAN+rVV10 modes and Allen–Feldman diffusivities of our DFT code, with the cells pooled. A participation ratio is 1 where all atoms share a mode's energy equally.", "known_error": "They weren't checked against measurements. In four cells of various glasses, VASP's wavenumbers agreed within about 5 cm⁻¹ (root mean square). So small a cell describes the lowest band poorly, and overstates a localised mode's participation ratio.", "columns": ["per cent of the modes", "their mean diffusivity in mm²/s", "per cent of the conductivity at 300 K", "their mean participation ratio at Γ", "per cent of the infrared intensity at Γ, by the Born charges of every cell"], "by_wavenumber_per_cm": {"0 to 50": [1.0, 1.258, 4.1, 0.18, 0.1], "50 to 100": [5.3, 0.617, 10.6, 0.26, 0.8], "100 to 150": [8.4, 0.489, 13.2, 0.29, 1.4], "150 to 200": [8.7, 0.462, 12.6, 0.37, 4.0], "200 to 250": [8.9, 0.407, 10.9, 0.43, 6.9], "250 to 300": [8.9, 0.386, 9.9, 0.44, 10.8], "300 to 350": [8.4, 0.357, 8.2, 0.46, 12.6], "350 to 400": [8.2, 0.338, 7.0, 0.43, 13.5], "400 to 450": [7.6, 0.338, 6.1, 0.41, 13.1], "450 to 500": [7.3, 0.309, 4.9, 0.38, 11.0], "500 to 550": [6.5, 0.285, 3.8, 0.34, 7.6], "550 to 600": [5.4, 0.277, 2.7, 0.3, 6.0], "600 to 650": [3.9, 0.277, 1.8, 0.3, 4.1], "650 to 700": [3.1, 0.316, 1.4, 0.31, 2.3], "700 to 750": [3.3, 0.305, 1.3, 0.27, 2.2], "750 to 800": [2.9, 0.256, 0.9, 0.2, 1.5], "800 to 850": [1.6, 0.21, 0.3, 0.12, 1.3], "850 to 900": [0.6, 0.12, 0.1, 0.05, 0.6]}}, "dielectric_response": {"method": "Perturbation theory in r²SCAN+rVV10 by our DFT code, on a shifted 2×2×2 mesh, with the ions' part from the harmonic modes at Γ. One soft mode can dominate that part in a cell, so these are medians over every cell.", "known_error": "These weren't themselves checked against measurements. In 356 oxide cells both constants were a median 2% above those of a method in VASP, whose static constant erred by about 25% against measured oxides. That one was 1.6 to 1.8 times too high for five of nine films with much La or Zr, and only 0.4 to 0.6 of the four highest measured constants, those of Nb₂O₅, SrTa₂O₆, LaLuO₃ and a bismuth borate.", "electronic_dielectric_constant": 4.81, "static_dielectric_constant": 24.6, "mean_born_charges_e": {"Hf": 5.17, "O": -2.58, "Ti": 4.79, "Zr": 5.28}}, "notes_on_the_results": {"remarks": ["1 of the 6 melts showed Bragg peaks at first, and ended amorphous only when cooled again, faster."]}, "run_times": ["r²SCAN+rVV10 relaxation, perturbation theory with a field and Allen–Feldman sums in our DFT code, 6 runs (99 to 102 atoms): 534 to 725 s each on 16 vCPUs (AMD EPYC)."]}